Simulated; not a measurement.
{"formula": "BiAsO4", "space_group": "P2_1/c", "property": "large polarons", "method": {"name": "r²SCAN, by Fröhlich's model and Feynman's solution of it, from the band masses, the Born charges and the vibrations at Γ", "program": "dft", "known_error": "In our tests on six simple semiconductors and halides, the electrons' coupling lay within 20% of the value that follows from measurements in five (listed by Devreese, arXiv:cond-mat/0004497) and was half of it in CuCl (whose measured phonon we took from memory), and holes, edges of d or f bands and compounds of Pb, Bi or Po weren't tested."}, "notes": ["Spin–orbit coupling is left out. Where an edge is made of the levels of Bi or As, other than s levels, it can change that carrier's mass severalfold, and the other values change with the mass.", "Masses are in electron masses, at the polar phonons' energy from each band edge, and α is the Fröhlich coupling. The model leaves out short-range forces, which can trap a carrier whatever its α.", "Here k is in the reciprocal vectors of the cell that is given.", "The remaining notes are on the crystal's structure and ground state.", "With spin–orbit coupling a gap in r²SCAN is usually too narrow, so it needn't be nearer the real one than the gap without."], "caution": "Some of these results are doubtful; see the notes after them.", "values": {"electron_frohlich_coupling": 2.98, "electron_polaron_binding_meV": 138, "electron_polaron_mass_m_e": 1.3, "hole_frohlich_coupling": 5.88, "hole_polaron_binding_meV": null, "hole_polaron_mass_m_e": null, "mean_longitudinal_polar_phonon_meV": 45}, "structure": {"cell": {"a": 6.744, "b": 7.206, "c": 8.301, "beta": 126.66}, "sites": [["Bi", "4e", 0.1971, 0.1323, 0.2824], ["As", "4e", 0.3137, 0.6636, 0.202], ["O", "4e", 0.1347, 0.6433, 0.6124], ["O", "4e", 0.1629, 0.5035, 0.2372], ["O", "4e", 0.3599, 0.6018, 0.0267], ["O", "4e", 0.3878, 0.2076, 0.1084]], "relaxed_in": "r²SCAN", "starting_structure": "a measured one from the Crystallography Open Database"}, "ground_state": {"method": "r²SCAN", "program": "dft", "energy_above_hull_meV_per_atom": 0, "magnetic_order": "none"}, "notes_on_the_results": {"notes": ["ε∞ is 4.55 and ε₀ is 42.4, and 1/ε∞ − 1/ε₀, as a mean over directions, is 0.194. The longitudinal polar modes that screen most lie between 22 and 108 meV. One mean stands for them only roughly.", "Electrons, at the zone-boundary point k = (0.5, 0.5, 0): the conductivity mass is 0.69, and α uses ⟨√m⟩² = 0.69, over 2 bands. Summed over the polar modes, α is 2.98, and with a mean phonon of 44 meV the length √(ħ/2mω) is 11.1 Å. The polaron is bound by 138 meV, and its mass is 1.3. The bands' mixing, which is left out, would make the polaron heavier. By direction and band, the masses run from about 0.38 to 1.4 or more, so one mass stands for them only roughly.", "Holes, at the zone-boundary point k = (0.5, 0, 0): the conductivity mass is 2.2, and α uses ⟨√m⟩² = 2.8. Summed over the polar modes, α is 5.88, and with a mean phonon of 45 meV the length √(ħ/2mω) is 5.5 Å. The polaron is bound by 293 meV, and its mass is 48. With the band's anisotropy, the coupling is taken to add to the polaron's mass as α = 7.51 would in a round band. By direction and band, the masses run from about 1.0 to 7.9 or more, so one mass stands for them only roughly. The polaron's binding and mass count as no value, since so strongly coupled a carrier may well trap itself and hop, which a large polaron's model doesn't describe.", "The remaining notes are on the crystal's structure and ground state.", "Without spin–orbit coupling, a wide gap in r²SCAN of an oxide of Bi is typically within about 10% of the measured edge of absorption."]}, "run_times": {"this_property": ["r²SCAN DFPT Γ-point phonons, permittivity and Born charges with their ground state (24 atoms, 36 k-points, further k-points of its own for the field's response): 76 s on 16 vCPUs (AMD EPYC).", "r²SCAN single point with band energies, 5 runs (24 atoms, 36 k-points): from 8 s (bands at 19 k-points) to 20 s (bands at 105 k-points) on 16 vCPUs (AMD EPYC), summing to 66 s.", "Together these used 38 vCPU-minutes."]}}